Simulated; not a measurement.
{"formula": "Y3RuAl3Si2", "space_group": "P-62m", "property": "relaxed structure and formation energy", "method": {"name": "r²SCAN", "program": "dft", "known_error": "On alloys and other crystals with few anions or none in our tests, it missed measured formation enthalpies by 0.05 eV per atom and volumes by 1.5% on average. Its competing phases and elements may have used one too. Put on one zero, their energies agreed within 0.13 meV per atom in nine of ten, but about one magnetic run in fifty ended in another state."}, "notes": ["A learned potential took the relaxation's first steps, and DFT finished it. No distortion of lower symmetry was looked for, except any that an order of spins or orbitals brings, so the crystal may be unstable against one.", "The hull is built from a list of measured and predicted phases of these elements, in the same method. Most of those were relaxed by a learned potential and then loosely by DFT, which in a few left the potential's cell as it was.", "In our tests the cohesive energies of 22 transition metals missed by 0.4 eV per atom on average, and a compound carries its elements' errors in proportion.", "The states at the Fermi level are averaged over about 0.1 eV.", "Our list of phases has no other structure of this formula, so none was compared."], "values": {"formation_energy_eV_per_atom": -0.812, "energy_above_hull_meV_per_atom": 0, "cohesive_energy_eV_per_atom": 5.12, "band_gap_eV": 0.0, "states_at_fermi_level_per_eV_per_atom": 0.31, "unenhanced_sommerfeld_coefficient_mJ_per_K2_per_mol_of_atoms": 0.72, "density_g_per_cm3": 4.8, "volume_Å3_per_atom": 19.42, "magnetic_order": "none", "dimensions_of_bonding": 3, "is_polar": false, "nearest_neighbours_Å": {"Ru–Al": 2.65, "Al–Si": 2.73, "Y–Ru": 2.9}, "neighbours": {"Y": "1 Ru at 2.90 Å, 4 Si at 2.96 Å, 6 Al (2 at 3.22 and 4 at 3.29 Å) and 4 Y at 3.58 Å", "Ru": "6 Al at 2.65 Å and 3 Y at 2.90 Å", "Al": "2 Ru at 2.65 Å, 2 Si at 2.73 Å, 2 Al at 2.73 Å and 6 Y (2 at 3.22 and 4 at 3.29 Å)", "Si": "3 Al at 2.73 Å and 6 Y at 2.96 Å"}, "shortest_distances_of_other_pairs_Å": {"Si–Si": 3.98}, "lowest_mixture_of_other_formulas": [{"formula": "YSi", "space_group": "Cmcm", "share_of_atoms": 0.444, "formation_energy_eV_per_atom": -0.9, "structure_is_from": "the Materials Project"}, {"formula": "Y3Ru4Al12", "space_group": "P6_3/mmc", "share_of_atoms": 0.422, "formation_energy_eV_per_atom": -0.72, "structure_is_by_analogy": true}, {"formula": "Y2RuAl3", "space_group": "P6_3/mmc", "share_of_atoms": 0.133, "formation_energy_eV_per_atom": -0.673, "structure_is_by_analogy": true}], "energy_above_that_mixture_meV_per_atom": -18}, "structure": {"cell": {"a": 6.894, "c": 4.247}, "sites": [["Y", "3f", 0.42, 0, 0], ["Ru", "1a", 0, 0, 0], ["Al", "3g", 0.7712, 0, 0.5], ["Si", "2d", "1/3", "2/3", 0.5]], "relaxed_in": "r²SCAN", "before_relaxation": {"source": "a calculated one from the Alexandria database", "space_group": "P-62m", "cell": {"a": 6.903, "c": 4.253}, "sites": [["Y", "3f", 0.4201, 0, 0], ["Ru", "1a", 0, 0, 0], ["Al", "3g", 0.7694, 0, 0.5], ["Si", "2d", "1/3", "2/3", 0.5]]}}, "notes_on_the_results": {"notes": ["The formation energy is relative to hcp Y (ferromagnetic in r²SCAN, unlike the real metal; the moments lower it by about 40 meV per atom), hcp Ru, fcc Al and diamond Si.", "The relaxed crystal is itself among the listed phases, one from Alexandria.", "No lower state came from starting with parallel or opposed spins."]}, "run_times": {"relaxation_and_ground_state": ["The learned potential PET-MAD, first guess at the structure, which DFT may not use (9 atoms): 9 s on 4 vCPUs (Intel Xeon).", "r²SCAN single point, 10 runs: from 9 s (9 atoms, 225 k-points, light settings) to 29 s (18 atoms, 5×5×5 k-mesh, spin-polarised, light settings) on 4 vCPUs (AMD EPYC), summing to 2.9 min.", "r²SCAN single point, 2 runs (18 atoms, spin-polarised, light settings): 21 s (162 k-points) and 25 s (180 k-points) on 16 vCPUs (AMD EPYC).", "r²SCAN relaxation (9 atoms, 324 k-points, 4 steps): 24 s on 4 vCPUs (AMD EPYC).", "r²SCAN single point with band energies (9 atoms, 324 k-points, bands at 134 k-points): 15 s on 16 vCPUs (AMD EPYC).", "Together these used 30 vCPU-minutes."]}}